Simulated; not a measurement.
{"formula": "Pm2O3", "space_group": "P-3m1", "property": "refractive index and optical absorption", "method": {"name": "r²SCAN by independent particles, moved to HSE06's gap, without excitons, local fields, phonons or spin–orbit coupling", "program": "our DFT code"}, "notes": ["The 4f electrons of Pm are held in the core, so every transition from or to them is missing, and the real crystal can absorb light below these onsets.", "The remaining notes are on the crystal's structure and ground state.", "A real form can lie above another if it is made at high pressure or temperature. DFT can also misrank two forms, as r²SCAN puts rutile above anatase, and hcp Co above bcc.", "Pm is calculated as trivalent, with its 4f electrons held in the core, so their moment and levels are left out. Its PAW file is pslibrary's, regenerated with an added f projector that was set by agreement with VASP.", "The gap in r²SCAN is usually too narrow, but the 4f levels that are left out, above all Pr's and Tb's, can really lie inside a wide gap, and make the real one narrower still."], "caution": "The crystal's structure or ground state is in some doubt; see the notes after the results.", "values": {"refractive_index_at_long_wavelengths": 2.02, "electronic_permittivity": 4.08, "refractive_index_at_589_nm": 2.06, "refractive_index_at_589_nm_by_polarisation": {"across c": 2.07, "along c": 2.03}, "birefringence_at_long_wavelengths": 0.033, "birefringence_at_589_nm": 0.033, "abbe_number": 41, "onset_of_direct_absorption_at_1_per_μm_eV": 6.01, "onset_above_band_gap_eV": 0.67, "onset_of_direct_absorption_at_10_per_μm_eV": 6.16, "direct_absorption_at_589_nm_per_μm": 0, "efficiency_of_an_ideal_solar_cell_0.5_μm_thick_by_direct_absorption_percent": 0.0}, "structure": {"cell": {"a": 3.812, "c": 5.983}, "sites": [["Pm", "2d", "1/3", "2/3", 0.2481], ["O", "1a", 0, 0, 0], ["O", "2d", "1/3", "2/3", 0.6455]], "relaxed_in": "r²SCAN", "starting_structure": "a calculated one from the Materials Project"}, "ground_state": {"method": "r²SCAN", "program": "our DFT code", "energy_above_hull_meV_per_atom": 11, "magnetic_order_without_4f_moments": "none"}, "notes_on_the_results": {"notes": ["Every transition is moved up by 1.05 eV, which makes the least direct gap 5.79 eV, as in HSE06. The band gap in HSE06 is 5.34 eV, and without phonons nothing is absorbed between the two.", "The transition across r²SCAN's least direct gap, at K, is weak: its Kane energy 2|p|²/m is 0.07 eV, as a mean over polarisations (0.00 across c and 0.22 along c). The first transition at that point whose mean Kane energy is 1 eV or more lies 1.54 eV higher.", "The polarisations' onsets lie close together: their spread, from where one reaches 1 per μm to where all do, is 0.05 eV.", "Up to 13 eV, the mean ε₂, smoothed, has peaks of 7.4 at 8.7 eV and 7.7 at 11.2 eV.", "The onsets share the error of HSE06's gap. In our tests on crystals other than halides to which it gave 4 to 6 eV, HSE06 missed 14 measured band gaps by 0.4 eV on average, nearly always too narrow, and 28 edges of absorption by as much, either way.", "The remaining notes are on the crystal's structure and ground state.", "The crystal lies 11 meV per atom above another structure of this formula, one from the Materials Project in space group Ia-3."], "on_the_method": {"known_error": "We have no test with 4f electrons held in the core, and in our tests on 54 other crystals with direct gaps over 1.2 eV, it missed the refractive index measured below the gap by 3% on average."}}, "run_times": {"this_property": ["Our DFT code, HSE06 single point with band energies (5 atoms, 100 k-points, bands at 5 k-points): 34 s on 16 vCPUs (AMD EPYC).", "Our DFT code, r²SCAN single point with independent-particle optics, 2 runs (5 atoms, 288 k-points): 5 s (1 k-point for the optics, 21 empty bands) and 41 s (27 empty bands) on 4 vCPUs (AMD EPYC).", "Together these used 12 vCPU-minutes."]}}